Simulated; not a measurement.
{"formula": "CeZnIn", "space_group": "P6_3/mmc", "property": "electric field gradients and quadrupole couplings", "method": {"name": "r²SCAN", "program": "dft", "known_error": "In our tests on 74 crystals, none a known magnet or with a U, 83 quadrupole couplings lay typically 10% from the measured ones, but small ones can be far off, and in four salts with nearly degenerate d orbitals Fe's Mössbauer splittings were mostly 1.6 to 3 times too large."}, "notes": ["The gradients are for atoms at rest. Vzz is the tensor's principal value of largest size. A coupling is the size of eQVzz/h, for the isotope's tabulated quadrupole moment Q (Stone, IAEA, INDC(NDS)-0833, 2021).", "Spin–orbit coupling is left out, which can move the gradients at and beside Ce and In. In our tests it moved some heavy elements' by next to nothing, and Bi's in Bi₂Se₃ by over half.", "The gradients are those of the magnetic state, whose order, uneven filling of the orbitals or slight distortion can give a site a gradient or an asymmetry that the structure's symmetry forbids. Where it makes a site's atoms differ, the largest is given. An NQR line leaves out the hyperfine field of that order, which would split it.", "The remaining notes are on the crystal's structure and ground state.", "A real form can lie above another if it is made at high pressure or temperature. DFT can also misrank two forms, as r²SCAN puts rutile above anatase, and hcp Co above bcc.", "r²SCAN leaves the 4f electron of trivalent Ce at the Fermi level, which can make an insulator a metal. A partly filled 4f shell has several states in r²SCAN, and a calculation can end in one that is up to 0.1 eV per atom above the lowest.", "r²SCAN can give a metal moments that are too large, or that the real one lacks, and can choose the wrong order."], "caution": "Some of these results are doubtful; see the notes after them.", "structure": {"cell": {"a": 4.74, "c": 7.672}, "sites": [["Ce", "2a", 0, 0, 0], ["Zn", "2c", "1/3", "2/3", 0.25], ["In", "2d", "1/3", "2/3", 0.75]], "relaxed_in": "r²SCAN", "starting_structure": "a calculated one from the Materials Project"}, "values": {"sites": {"Ce": {"Vzz_1e21_V_per_m2": null}, "Zn": {"Vzz_1e21_V_per_m2": 6.38, "asymmetry": 0.03, "isotope": "67Zn", "quadrupole_coupling_size_MHz": 18.8, "highest_NQR_line_MHz": 5.65}, "In": {"Vzz_1e21_V_per_m2": 5.93, "asymmetry": 0.05, "Vzz_axis": "along c", "isotope": "115In", "quadrupole_coupling_size_MHz": 111, "highest_NQR_line_MHz": 18.5}}}, "ground_state": {"method": "r²SCAN", "program": "dft", "energy_above_hull_meV_per_atom": 37, "magnetic_order": "antiferromagnetic"}, "notes_on_the_results": {"notes": ["In 10²¹ V/m², Vzz comes out as −2.82 (asymmetry 0.01) at Ce. That isn't given as a value, since the f shell may be partly filled, and this calculation can't be relied on for which of its orbitals are filled.", "By Löwdin's projections, In's p orbital along the axis of Vzz holds 0.93 electrons, and the two across it 0.98 each on average. These counts move charge from anions to cations, so they compare only between sites with like neighbours, and to about 0.03 electron. In our tests an imbalance of under 0.2 electron followed the gradient poorly.", "At Zn, a coarser mesh of k-points may change the gradient by up to a quarter, or by 0.04 × 10²¹ V/m² where it is small.", "The remaining notes are on the crystal's structure and ground state.", "The crystal lies 37 meV per atom above another structure of this formula, one from OQMD in space group P6_3mc."]}, "run_times": {"this_property": ["r²SCAN single point with electric field gradients, 2 runs (12 atoms, spin-polarised): 2.9 min (320 k-points) and 3.5 min (648 k-points) on 16 vCPUs (AMD EPYC).", "r²SCAN single point (12 atoms, 378 k-points, spin-polarised): 2.4 min on 16 vCPUs (AMD EPYC).", "Together these used 2.4 vCPU-hours."]}}